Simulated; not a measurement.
{"formula": "Ni3RuPt12", "space_group": "P4/mmm", "property": "orbital make-up of the electronic states", "method": {"name": "r²SCAN, with Löwdin's projections of the states", "program": "our DFT code", "known_error": "In our tests on 61 crystals, our DFT code and VASP agreed within 0.05 eV on a centre and 1 point on a share nine times in ten, but another choice of orbitals often changes a share by 10 to 60% of itself, and typically moves a centre by 0.1 eV, or by 0.3 for an early metal's d and 0.7 for a metal's p."}, "notes": ["Our DFT code projects the states on free atoms' orbitals, made orthogonal by Löwdin's method, and our own script averages over energy, so counts and shares are approximate.", "A shell's centre is the mean energy of the middle 80% of its filled states, over all its element's atoms, and its marks are the means around their 10% and 90% points. Its count includes its share of the bonds, so a formally empty shell has one too.", "Energies are from the Fermi level, and states are counted down to −12 eV. A shell may have gaps between its marks, so its centre is a mean and needn't be a level. Weight in a distant band can pull a mark far out, and the centre too.", "Densities of states are of both spins, and are converged to about 5%, except beside narrow peaks and in dips. Those at the Fermi level are averaged over about 0.1 eV, so beside a steep edge they take in its tail.", "The rest of the states lies in shells that aren't named, such as most elements' outer s, or in no orbital, as between the atoms. Most metals' empty p shells aren't projected on, so their neighbours' counts and shares take in part of that weight.", "These states are calculated without spin–orbit coupling, which would split Pt 5d.", "The remaining notes are on the crystal's structure and ground state.", "The magnetic orders were compared without spin–orbit coupling, which is strong on Ru, and can change which is lowest.", "r²SCAN can give a metal moments that are too large, or that the real one lacks, and can choose the wrong order."], "values": {"filled_shells": {"Ni 3d": {"electrons_per_atom": 8.7, "centre_eV": -2.0, "lower_mark_eV": -4.2, "upper_mark_eV": -0.5}, "Ru 4d": {"electrons_per_atom": 7.1, "centre_eV": -2.99, "lower_mark_eV": -6.2, "upper_mark_eV": -0.4}, "Pt 5d": {"electrons_per_atom": 8.9, "centre_eV": -3.65, "lower_mark_eV": -6.2, "upper_mark_eV": -0.9}}, "states_at_the_fermi_level_per_eV_per_atom": 1.19, "mean_states_per_eV_per_atom_in_ranges_from_the_fermi_level": {"−1.5 to 0 eV": 1.33, "−0.3 to 0 eV": 1.3, "0 to 0.3 eV": 1.11, "0 to 1.5 eV": 0.66}, "shares_at_the_fermi_level_percent": {"Pt 5d": 60, "Ni 3d": 28, "Ru 4d": 6, "the rest": 6}, "states_at_the_fermi_level_per_eV_per_atom_of_its_element": {"Ni 3d": 1.77, "Ru 4d": 1.16, "Pt 5d": 0.96}}, "structure": {"cell": {"a": 3.87, "c": 15.498}, "sites": [["Ni", "1a", 0, 0, 0], ["Ni", "2g", 0, 0, 0.2462], ["Ru", "1b", 0, 0, 0.5], ["Pt", "1c", 0.5, 0.5, 0], ["Pt", "1d", 0.5, 0.5, 0.5], ["Pt", "2h", 0.5, 0.5, 0.2475], ["Pt", "4i", 0, 0.5, 0.1233], ["Pt", "4i", 0, 0.5, 0.3718]], "relaxed_in": "r²SCAN", "starting_structure": "a calculated one from the Alexandria database"}, "ground_state": {"method": "r²SCAN", "program": "our DFT code", "energy_above_hull_meV_per_atom": 28, "magnetic_order": "ferromagnetic"}, "notes_on_the_results": {"notes": ["Within 1.5 eV of the Fermi level the density of states, per eV and atom and averaged over about 0.1 eV, is highest (1.59) at −1.05 eV. Within 1.5 eV of the Fermi level it is lowest (0.25) at +1.40 eV."]}, "run_times": {"this_property": ["Our DFT code, r²SCAN single point with density of states, 2 runs (16 atoms, 1,445-point k-mesh for the density of states, spin-polarised): 77 s (784 k-points) and 2.4 min (243 k-points) on 16 vCPUs."]}}